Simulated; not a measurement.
{"formula": "Mg4TaPd15", "space_group": "P4/mmm", "property": "electric field gradients and quadrupole couplings", "method": {"name": "r²SCAN", "program": "our DFT code", "known_error": "In our tests on 74 crystals, 83 quadrupole couplings of various elements lay typically 10% from the measured ones, and within 25% four times in five, though small ones can be far off."}, "notes": ["The gradients are for atoms at rest. Vzz is the tensor's principal value of largest size. A coupling is the size of eQVzz/h, for the isotope's tabulated quadrupole moment Q (Stone, IAEA, INDC(NDS)-0833, 2021). A site's number counts its element's sites in the structure's order.", "Spin–orbit coupling is left out, which can move the gradients at and beside Ta. In our tests it moved some heavy elements' by next to nothing, and Bi's in Bi₂Se₃ by over half."], "caution": "Some of these results are doubtful; see the notes after them.", "values": {"sites": {"Mg1": {"Vzz_1e21_V_per_m2": 0.2, "asymmetry": 0.0, "Vzz_axis": "along c", "isotope": "25Mg", "quadrupole_coupling_size_MHz": 0.968, "highest_NQR_line_MHz": 0.29}, "Mg2": {"Vzz_1e21_V_per_m2": 0.01}, "Ta": {"Vzz_1e21_V_per_m2": null}, "Pd1": {"Vzz_1e21_V_per_m2": -8.88, "asymmetry": 0.0, "isotope": "105Pd", "quadrupole_coupling_size_MHz": 142, "highest_NQR_line_MHz": 42.5}, "Pd2": {"Vzz_1e21_V_per_m2": -4.52, "asymmetry": 0.24, "isotope": "105Pd", "quadrupole_coupling_size_MHz": 72.1, "highest_NQR_line_MHz": 21.4}, "Pd3": {"Vzz_1e21_V_per_m2": -4.1, "asymmetry": 0.0, "isotope": "105Pd", "quadrupole_coupling_size_MHz": 65.4, "highest_NQR_line_MHz": 19.6}, "Pd4": {"Vzz_1e21_V_per_m2": -4.11, "asymmetry": 0.0, "isotope": "105Pd", "quadrupole_coupling_size_MHz": 65.6, "highest_NQR_line_MHz": 19.7}, "Pd5": {"Vzz_1e21_V_per_m2": -7.56, "asymmetry": 0.15, "isotope": "105Pd", "quadrupole_coupling_size_MHz": 121, "highest_NQR_line_MHz": 36.0}, "Pd6": {"Vzz_1e21_V_per_m2": -3.58, "asymmetry": 0.72, "isotope": "105Pd", "quadrupole_coupling_size_MHz": 57.2, "highest_NQR_line_MHz": 15.8}}}, "structure": {"cell": {"a": 3.932, "c": 19.666}, "sites": [["Mg", "2g", 0, 0, 0.2011], ["Mg", "2g", 0, 0, 0.3994], ["Ta", "1a", 0, 0, 0], ["Pd", "1c", 0.5, 0.5, 0], ["Pd", "2e", 0, 0.5, 0.5], ["Pd", "2h", 0.5, 0.5, 0.1989], ["Pd", "2h", 0.5, 0.5, 0.4008], ["Pd", "4i", 0, 0.5, 0.0967], ["Pd", "4i", 0, 0.5, 0.3001]], "relaxed_in": "r²SCAN", "starting_structure": "a calculated one from the Alexandria database"}, "ground_state": {"method": "r²SCAN", "program": "our DFT code", "energy_above_hull_meV_per_atom": 16, "magnetic_order": "none"}, "notes_on_the_results": {"notes": ["In 10²¹ V/m², Vzz comes out as −2.19 (asymmetry 0.00) at Ta. That isn't given as a value, since it changes much with the k-points.", "At Mg2, a coarser mesh of k-points changes the gradient by 163%.", "The gradient at Pd1, Pd2, Pd3, Pd4, Pd5 and Pd6 is what is left of large parts that cancel. In our repeats of gradients over 0.3 × 10²¹ V/m² that passed our other checks, our DFT code's and VASP's sizes differed by over a quarter at 3 of 36 sites of Pd and 12 of 55 of Pt.", "At Pd1, Pd2, Pd3, Pd4, Pd5 and Pd6, a coarser mesh of k-points may change the gradient by up to a quarter, or by 0.04 × 10²¹ V/m² where it is small.", "At Mg2 the asymmetry comes out as 0.00, with Vzz along c, and 25Mg's coupling and highest NQR line as 0.028 and 0.008 MHz. Only Vzz is given as a value, and it shows only that the gradient is near zero, since in a metal so small a one may be mostly the k-mesh's noise."]}, "run_times": {"this_property": ["Our DFT code, r²SCAN single point with electric field gradients, 2 runs (20 atoms): 24 s (324 k-points) and 28 s (676 k-points) on 16 vCPUs."]}}